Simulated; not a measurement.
{"formula": "Ti2CS", "space_group": "P6_3/mmc", "property": "sound speeds, the Debye temperature, and rough estimates of the thermal conductivity", "method": {"name": "Christoffel's equation for sound, starting from the crystal as relaxed in SCAN", "program": "VASP 6.6.1", "run_in": "SCAN", "by_quantity": ["Debye temperature, longitudinal speed of sound, transverse speed of sound: SCAN, from the elastic constants"], "in_general": "The elastic constants, from strained cells in the ground state's own method, give the speeds and the Debye temperature. Cahill's model gives the conductivity of a glass, and Slack's formula a rough one for the crystal, with no scattering calculated and the anharmonicity guessed from Poisson's ratio. In our test on 51 measured crystals, with r²SCAN's elastic constants, Slack's was typically off by a factor of 2.6, either way. The ground state's own program gives the stresses. Our own scripts fit the elastic constants to them, and apply the published formulas."}, "values": {"longitudinal_sound_speed_of_a_polycrystal_in_km/s": 9.04, "shear_sound_speed_of_a_polycrystal_in_km/s": 5.53, "Debye_mean_of_the_sound_speeds_in_km/s": 6.09, "highest_sound_speed_in_any_direction_in_km/s": 9.32, "lowest_sound_speed_in_any_direction_in_km/s": 5.2, "acoustic_impedance_of_a_polycrystal_in_MRayl": 42.3, "Debye_temperature_from_the_elastic_constants_in_K": 784, "least_lattice_thermal_conductivity_at_300_K_by_Cahill's_model_in_W/(m_K)": 1.48, "lattice_thermal_conductivity_at_300_K_by_Slack's_formula_in_W/(m_K)": null}, "structure": {"cell": {"a": 3.195, "c": 11.212}, "sites": [["Ti", "4f", "1/3", "2/3", 0.5989], ["C", "2a", 0, 0, 0], ["S", "2c", "1/3", "2/3", 0.25]], "relaxed_in": "SCAN", "starting_structure": "a measured one from the Crystallography Open Database"}, "notes_on_the_results": {"notes": ["Sound, from the elastic constants by VASP's SCAN: in a polycrystal 9.04 km/s lengthwise and 5.53 in shear, from a bulk modulus of 192 GPa, a shear modulus of 143 GPa and a density of 4.68 g/cm³. Its acoustic impedance is 42.3 MRayl.", "The three waves' speeds in km/s are 8.72, 5.97 and 5.20 along a; 9.06, 5.97 and 5.97 along c. Over all directions they range from 5.20 to 9.32.", "Debye temperature: 784 K, from a mean speed of 6.09 km/s, which is over the single crystal's directions and weights the slowest waves most.", "Cahill's model gives 1.48 W/(m K) at 300 K for the conductivity that its lattice would have as a glass, which is roughly the least that it could have.", "In SCAN it is a metal, whose electrons carry and scatter heat, so Slack's estimate is left out."]}, "run_times": {"this_calculation": ["The learned potential PET-OMat, finite-difference Hessian to precondition DFT's relaxation, 4 runs (8 atoms): 11 to 12 s each on 4 vCPUs (Intel Xeon), summing to 45 s.", "VASP, SCAN relaxation in a fixed cell for the elastic constants, 2 runs (8 atoms, 2,646 k-points, 3 steps): 5.6 to 5.7 min each on 16 vCPUs (AMD EPYC).", "VASP, SCAN relaxation in a fixed cell for the elastic constants, 2 runs (8 atoms, 2,646 k-points): 24 min (4 steps) and 25 min (3 steps) on 32 vCPUs.", "Together these used 29 vCPU-hours."]}}